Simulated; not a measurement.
{"formula": "C7H8MnN4O3", "space_group": "P-1", "property": "magnetic ground state among collinear orders", "method": {"name": "r²SCAN+rVV10", "program": "dft", "known_error": "On insulators without a U in our tests, it told rightly whether a magnet has a net moment or is an antiferromagnet in 124 of 135, missed measured ordered moments by 0.4 μB on average, and gave an order to 9 of 22 that really have none. Its competing phases and elements may have used one too. Put on one zero, their energies agreed within 0.13 meV per atom in nine of ten, but about one magnetic run in fifty ended in another state."}, "notes": ["The moments are spins alone, and a site's is that within a sphere whose radius is about 0.4 of its atom's shortest bond.", "A label such as Mn1 counts that element's sites, in the structure's order.", "r²SCAN makes azides too stable beside N₂. So an azide can seem stable though the real one would release energy by giving off N₂.", "Without a U, the gap in r²SCAN+rVV10 of a compound with moments on an open d shell can be several times too narrow."], "caution": "Some of these results are doubtful; see the notes after them.", "values": {"magnetic_order": "ferrimagnetic", "kind_of_order_is_decided_in_this_method": true, "net_moment_μB_per_formula_unit": 0.0, "site_moments_μB": {"Mn1": 4.06, "Mn2": -4.15}, "list_of_orders": [{"order": "spins opposed in all of the Mn1–Mn2 pairs at 3.80 Å, all at 6.29 Å, none of the Mn1–Mn1 pairs at 7.27 Å and all at 9.39 Å", "energy_meV_per_magnetic_atom": -10.4}, {"order": "spins opposed in all of the Mn1–Mn2 pairs at 3.80 Å, none at 6.29 Å, all of the Mn1–Mn1 pairs at 7.27 Å and all at 9.39 Å", "energy_meV_per_magnetic_atom": -10.3}, {"order": "spins opposed in all of the Mn1–Mn2 pairs at 3.80 Å, none at 6.29 Å, all of the Mn1–Mn1 pairs at 7.27 Å and none at 9.39 Å", "energy_meV_per_magnetic_atom": -10.0}, {"order": "the ground state's order (spins opposed in all of the Mn1–Mn2 pairs at 3.80 Å, all at 6.29 Å, none of the Mn1–Mn1 pairs at 7.27 Å and none at 9.39 Å)", "energy_meV_per_magnetic_atom": -9.9}, {"order": "parallel spins", "energy_meV_per_magnetic_atom": 0}]}, "structure": {"cell": {"a": 7.264, "b": 7.43, "c": 9.395, "alpha": 82.42, "beta": 72.81, "gamma": 62.15}, "sites": [["Mn", "1a", 0, 0, 0], ["Mn", "1e", 0.5, 0.5, 0], ["C", "2i", 0.0982, 0.7349, 0.5462], ["C", "2i", 0.1114, 0.688, 0.4051], ["C", "2i", 0.2094, 0.647, 0.7817], ["C", "2i", 0.216, 0.5863, 0.6357], ["C", "2i", 0.2451, 0.4895, 0.3496], ["C", "2i", 0.3472, 0.3879, 0.5802], ["C", "2i", 0.3625, 0.3396, 0.4384], ["O", "2i", 0.1336, 0.8353, 0.8052], ["O", "2i", 0.1508, 0.2067, 0.8848], ["O", "2i", 0.2809, 0.5105, 0.8771], ["N", "2i", 0.2636, 0.4433, 0.2033], ["N", "2i", 0.3039, 0.818, 0.0636], ["N", "2i", 0.3497, 0.9087, 0.1312], ["N", "2i", 0.3909, 0.9998, 0.1972], ["H", "2i", -0.0062, 0.8878, 0.5902], ["H", "2i", 0.0164, 0.8034, 0.3376], ["H", "2i", 0.1256, 0.5394, 0.1737], ["H", "2i", 0.1736, 0.3203, 0.9044], ["H", "2i", 0.2966, 0.1122, 0.8312], ["H", "2i", 0.2943, 0.2956, 0.1947], ["H", "2i", 0.4453, 0.2725, 0.6456], ["H", "2i", 0.4675, 0.186, 0.3951]], "relaxed_in": "r²SCAN+rVV10", "starting_structure": "a measured one from the Crystallography Open Database"}, "ground_state": {"method": "r²SCAN+rVV10", "program": "dft", "energy_above_hull_meV_per_atom": 212}, "notes_on_the_results": {"notes": ["By their coarse meshes of k-points, the list's energies can be several meV off.", "Its volume ends 6% smaller than in the measured structure from which it began. The calculation leaves out thermal and zero-point expansion.", "Spins are opposed in all of the Mn1–Mn2 pairs at 3.79 Å.", "No state is clearly lower than this one, of those found from 12 collinear starts. The list's distances and energies, per Mn, are from rougher runs with fewer k-points, on the structure relaxed from parallel spins. With the two compared states relaxed and with the full k-points, this state lies 10.1 meV per Mn below parallel spins. The list leaves out further states, from −6.3 up."]}}